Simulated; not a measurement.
{"formula": "ScZrFeCo", "space_group": "F-43m", "property": "altermagnetism and spin splitting", "method": {"name": "r²SCAN", "program": "dft", "known_error": "Its classing of a given order agreed with a second analysis for all 137 antiferromagnets in our tests, so it is as sure as the calculated order and structure."}, "notes": ["The remaining notes are on the crystal's structure and ground state.", "r²SCAN puts the magnetic metals Cr, Fe and Co too low in energy beside many of their compounds, so one that has been made can seem unstable, most of all where that element is among its competing phases.", "r²SCAN can give a metal moments that are too large, or that the real one lacks, and can choose the wrong order."], "caution": "The crystal's structure or ground state is in some doubt; see the notes after the results.", "structure": {"cell": {"a": 6.327}, "sites": [["Sc", "4a", 0, 0, 0], ["Zr", "4b", 0.5, 0.5, 0.5], ["Fe", "4c", 0.25, 0.25, 0.25], ["Co", "4d", 0.75, 0.75, 0.75]], "relaxed_in": "r²SCAN", "starting_structure": "a calculated one from the Alexandria database"}, "values": {"is_altermagnet": false, "largest_spin_moment_within_a_sphere_μB": 1.44}, "ground_state": {"method": "r²SCAN", "program": "dft", "energy_above_hull_meV_per_atom": 99, "magnetic_order": "antiferromagnetic"}, "notes_on_the_results": {"notes": ["In the calculated order, spins are opposed in 1/3 of the Co–Fe pairs at 3.16 Å and in 2/3 of the Co–Co pairs at 4.47 Å. The real crystal's pattern can be another.", "It isn't an altermagnet, since a translation takes one spin's atoms to the other's, which makes the two spins' bands the same at every k-point. None of the orders that were searched is one.", "The remaining notes are on the crystal's structure and ground state.", "In its magnetic order, a distortion strains the crystal by up to 1.3%, which is averaged out in the structure that is given."]}}